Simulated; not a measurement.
{"material": "amorphous SiO₂/largely crystalline HfO₂ with an oxide layer of 75% Ga and 25% Eu", "family": "dipole layers between amorphous silica and largely crystalline hafnia", "design": {"dopant": "Eu", "codopant": "Ga", "share": 75}, "added_cations_1e14_per_cm2": {"Eu": 1.81, "Ga": 5.44}, "method": "Learned potentials made this structure. NEP89 quenched the two films, and PET-MAD relaxed them, and then, with every mass set to 25 u, melted the middle of the stack at 5000 K, held it at 3200 K for 4.5 ps, cooled it to 1400 K in 9 ps and then to 100 K, and relaxed it. r²SCAN in VASP at 420 eV (PAW, Γ point, dipole correction) then relaxed it for up to 12 steps, towards 0.12 eV/Å. Atoms tagged 0 stayed where the potentials put them, and those tagged 2 moved as one body. A threshold shift is the vacuum step of a blank, which is the same stack with a layer of HfO₂, less this stack's. The learned potential is poor for open 4f shells, so it melted Y in place of Eu, and only the DFT relaxation tells the two apart. There Eu is trivalent, with its 4f electrons held in the core, so their levels are left out of the gap. Our DFT code has no PAW file of Eu, Gd or Yb with 4f in the core, so VASP calculated these cells. The undoped ones are our DFT code's.", "check_against_measurements": "This method missed its check: for six elements, differences between mean shifts were 0.32 V off, where 0.25 was allowed and predicting no change gives 0.44. That supports a large change's direction, and not its size. The other quantities are unchecked. No measured shift was compared for Eu. No measured shift was compared for Ga.", "limits": "There is no silicon channel, gate metal or fixed charge, and the layer was put at the interface by hand. The potentials have no explicit long-range electrostatics. PET-MAD's energies favour large dipoles more than r²SCAN's do, so it probably exaggerates differences between layers. The slab's free faces can set its gap. The melt's height is fixed by an assumed volume for each oxide, which the added thickness mostly repeats.", "note": "This is one small glass. Its step scatters from glass to glass by 0.6 to 1.2 V, depending on the layer, so only the mean of many is a prediction. A state's shares are of its weight inside VASP's PAW spheres, and another division would give other shares.", "zero_of_the_shifts": "The blank only adds HfO₂ to HfO₂, which should shift nothing, yet its vacuum step lies 0.26 ± 0.05 V from that of the stack with no layer, for an unknown cause. So the zero of these shifts is unsure by about that much, and those from the blank were mostly more negative than the measured ones. This layer's mean shift is negative from the blank and positive from the stack with no layer, so the calculation doesn't show which way it moves a threshold.", "threshold_shift_of_all_cells_V": {"mean": -0.096, "standard_error": 0.076, "cells": 128, "mean_from_the_stack_with_no_layer": 0.169}, "r2SCAN": {"vacuum_step_hafnia_less_silica_eV": -1.715, "slab_gap_eV": 4.043, "highest_filled_state_shares": {"O": 0.82, "Si": 0.0, "Hf": 0.03, "Ga": 0.01, "Eu": 0.13}, "lowest_empty_state_shares": {"O": 0.25, "Si": 0.0, "Hf": 0.59, "Ga": 0.15, "Eu": 0.01}, "threshold_shift_V": -0.284, "largest_force_left_eV_per_angstrom": 0.089, "dopants": {"Eu": {"effective_coordination_number": 5.78, "oxygen_bond_angstrom": 2.316, "share_of_its_oxygens_on_Si": 0.15, "share_of_its_oxygens_on_Hf": 0.77}, "Ga": {"effective_coordination_number": 3.8, "oxygen_bond_angstrom": 1.86, "share_of_its_oxygens_on_Si": 0.22, "share_of_its_oxygens_on_Hf": 0.78}}, "Si_O_Si_bridges": 43, "oxygens_on_one_Si": 10, "O_O_bonds": 0}, "HSE06_on_that_structure": {"slab_gap_eV": 5.143}, "structure_from_the_learned_potentials": {"cell_angstrom": [10.5, 10.5, 29.0], "elements": "O O O O Si O O Si O O O Si O O Si O O Si O O O O O O O O O O Si O Si O Si O O Si O Si O O O O Si O Si O O Si O O Si Si Si O O Si O O O O O Si Si O Si Si O Si Si Si O O O O O O O O O O O Hf Hf O Hf Hf O O O O O O O O O O O O O Hf O Hf O Hf O O O Hf O O O O Hf O O O O O Hf O Hf O Hf Hf Hf Hf Hf Hf Hf Hf O O O Hf Hf O O Hf O O O Hf O Hf O O Ga O Ga O O Eu O Ga Ga Ga O O O O O Eu Ga O", "tags": "10111101010011110011001101001001100010001001010101010111000000010100100111211111222121211122212122222212121112221111221211211111212212222222111211111111111111111111", "positions_angstrom": [[1.369, 1.961, 10.044], [8.316, 8.392, 5.604], [3.34, 5.213, 12.46], [1.538, 3.928, 14.123], [2.521, 1.622, 11.124], [7.702, 3.066, 11.878], [6.318, 6.711, 5.425], [1.96, 4.386, 12.6], [1.421, 1.264, 5.679], [6.513, 0.776, 10.345], [6.534, 1.057, 6.104], [5.37, 5.598, 6.117], [4.754, 9.427, 10.464], [4.191, 5.117, 9.862], [7.551, 9.336, 13.921], [10.165, 2.71, 12.569], [9.181, 1.003, 5.745], [1.27, 0.757, 8.976], [7.613, 10.208, 12.538], [9.052, 1.078, 10.8], [0.269, 9.429, 5.88], [5.67, 9.144, 5.912], [8.254, 5.463, 13.006], [3.414, 7.511, 9.21], [2.613, 5.385, 7.72], [5.835, 4.721, 12.053], [7.86, 4.992, 8.281], [8.038, 2.604, 7.462], [4.577, 5.468, 11.432], [3.978, 0.631, 5.88], [2.709, 4.539, 6.336], [9.26, 6.158, 10.29], [3.928, 8.09, 10.648], [3.137, 3.019, 6.633], [5.168, 0.045, 8.177], [8.206, 8.943, 8.504], [1.24, 9.876, 9.826], [0.126, 0.5, 6.263], [1.202, 4.577, 5.744], [2.591, 0.856, 8.049], [2.568, 2.858, 12.159], [9.595, 8.329, 7.925], [6.825, 8.054, 6.186], [4.892, 7.053, 11.407], [2.78, 1.459, 6.548], [3.946, 1.365, 10.393], [8.992, 4.563, 5.942], [7.16, 4.233, 12.849], [10.44, 6.802, 5.951], [0.818, 5.303, 11.949], [10.389, 5.257, 6.424], [1.408, 9.384, 11.38], [3.793, 6.082, 8.561], [0.144, 8.552, 11.903], [9.462, 3.583, 10.013], [7.821, 0.03, 10.977], [3.939, 5.173, 5.448], [8.042, 10.459, 7.939], [7.034, 8.044, 7.815], [0.086, 0.824, 7.875], [4.993, 6.322, 7.517], [9.786, 8.22, 6.31], [7.77, 4.099, 6.932], [8.115, 9.149, 10.11], [9.235, 4.966, 9.151], [5.078, 0.33, 9.779], [6.305, 4.276, 6.273], [5.329, 0.082, 6.554], [9.148, 2.635, 11.303], [7.97, 1.132, 6.827], [10.423, 5.112, 8.059], [2.635, 8.357, 11.556], [6.92, 3.704, 14.339], [9.692, 3.522, 19.741], [5.766, 7.088, 23.521], [9.725, 7.033, 19.957], [4.746, 3.549, 19.899], [7.217, 0.252, 19.098], [7.678, 2.003, 16.753], [6.364, 9.44, 17.161], [8.529, 1.836, 21.758], [1.809, 8.833, 23.147], [4.395, 0.085, 22.048], [4.56, 4.071, 15.902], [9.643, 3.587, 22.048], [5.827, 5.318, 19.408], [5.807, 5.331, 21.565], [5.105, 2.002, 17.626], [10.316, 6.334, 14.409], [4.65, 7.158, 20.01], [8.208, 7.083, 23.573], [2.957, 0.084, 23.572], [3.28, 5.335, 21.759], [9.044, 8.713, 17.953], [0.516, 7.086, 23.519], [2.205, 1.308, 18.553], [5.766, 3.584, 23.522], [0.559, 8.833, 21.562], [2.957, 3.584, 23.575], [1.808, 5.334, 23.147], [8.208, 0.084, 23.571], [7.061, 8.833, 23.148], [0.652, 1.023, 14.911], [1.809, 1.832, 23.147], [2.035, 5.32, 16.626], [0.557, 5.335, 21.561], [10.144, 0.102, 19.958], [0.17, 8.77, 19.293], [7.142, 4.0, 18.616], [3.28, 1.836, 21.758], [8.531, 8.834, 21.758], [8.528, 5.335, 21.757], [8.903, 3.411, 17.66], [4.737, 0.099, 19.901], [1.666, 3.811, 19.274], [1.65, 7.053, 19.195], [8.208, 3.586, 23.575], [5.807, 1.826, 21.565], [9.866, 6.673, 12.124], [0.556, 1.825, 21.563], [0.615, 1.922, 19.49], [4.214, 8.591, 17.93], [7.06, 1.832, 23.149], [5.812, 8.949, 19.179], [1.552, 0.546, 16.733], [0.456, 5.392, 19.426], [8.109, 10.435, 17.161], [5.931, 2.658, 15.738], [4.394, 3.586, 22.051], [5.848, 1.702, 19.406], [2.957, 7.084, 23.572], [5.808, 8.832, 21.565], [2.496, 2.272, 16.181], [9.645, 0.085, 22.046], [7.06, 5.334, 23.149], [3.28, 8.834, 21.758], [0.517, 3.586, 23.517], [4.395, 7.086, 22.048], [5.767, 0.085, 23.521], [0.516, 0.085, 23.519], [10.061, 1.654, 17.744], [4.715, 9.05, 15.858], [4.116, 7.268, 15.448], [9.645, 7.085, 22.046], [6.018, 9.07, 14.357], [9.887, 3.725, 15.753], [3.354, 7.159, 18.664], [7.641, 6.437, 16.224], [3.807, 5.681, 16.115], [2.036, 0.331, 12.066], [5.047, 1.394, 14.632], [2.975, 1.542, 14.265], [9.641, 5.422, 17.854], [0.694, 5.097, 15.434], [8.464, 6.477, 14.669], [10.418, 2.571, 14.363], [8.368, 7.955, 13.54], [8.257, 10.076, 15.214], [4.254, 5.598, 18.048], [3.045, 10.18, 15.613], [6.925, 7.045, 18.958], [3.285, 3.314, 17.846], [8.39, 6.93, 17.812], [1.147, 9.376, 17.741]]}, "structure_after_r2SCAN": {"cell_angstrom": [10.5, 10.5, 29.0], "elements": "O O O O Si O O Si O O O Si O O Si O O Si O O O O O O O O O O Si O Si O Si O O Si O Si O O O O Si O Si O O Si O O Si Si Si O O Si O O O O O Si Si O Si Si O Si Si Si O O O O O O O O O O O Hf Hf O Hf Hf O O O O O O O O O O O O O Hf O Hf O Hf O O O Hf O O O O Hf O O O O O Hf O Hf O Hf Hf Hf Hf Hf Hf Hf Hf O O O Hf Hf O O Hf O O O Hf O Hf O O Ga O Ga O O Eu O Ga Ga Ga O O O O O Eu Ga O", "tags": "10111101010011110011001101001001100010001001010101010111000000010100100111211111222121211122212122222212121112221111221211211111212212222222111211111111111111111111", "positions_angstrom": [[1.373, 2.008, 9.982], [8.316, 8.392, 5.604], [3.368, 5.315, 12.443], [1.54, 3.969, 13.963], [2.555, 1.7, 11.03], [7.771, 3.006, 11.828], [6.318, 6.711, 5.425], [1.98, 4.478, 12.467], [1.421, 1.264, 5.679], [6.566, 0.841, 10.269], [6.534, 1.057, 6.104], [5.37, 5.598, 6.117], [4.887, 9.428, 10.451], [4.185, 5.1, 9.845], [7.612, 9.332, 13.727], [10.283, 2.71, 12.406], [9.181, 1.003, 5.745], [1.27, 0.757, 8.976], [7.684, 10.318, 12.447], [9.127, 1.075, 10.664], [0.269, 9.429, 5.88], [5.67, 9.144, 5.912], [8.244, 5.48, 12.794], [3.448, 7.513, 9.24], [2.613, 5.385, 7.72], [5.82, 4.61, 11.971], [7.86, 4.992, 8.281], [8.038, 2.604, 7.462], [4.61, 5.467, 11.394], [3.978, 0.631, 5.88], [2.709, 4.539, 6.336], [9.253, 6.195, 10.232], [4.028, 8.112, 10.649], [3.137, 3.019, 6.633], [5.168, 0.045, 8.177], [8.206, 8.943, 8.504], [1.295, 9.894, 9.837], [0.126, 0.5, 6.263], [1.202, 4.577, 5.744], [2.591, 0.856, 8.049], [2.644, 2.998, 11.974], [9.595, 8.329, 7.925], [6.825, 8.054, 6.186], [4.992, 7.038, 11.364], [2.78, 1.459, 6.548], [3.982, 1.373, 10.346], [8.992, 4.563, 5.942], [7.201, 4.216, 12.719], [10.44, 6.802, 5.951], [0.857, 5.398, 11.804], [10.389, 5.257, 6.424], [1.509, 9.442, 11.397], [3.793, 6.082, 8.561], [0.256, 8.582, 11.894], [9.493, 3.584, 9.952], [7.867, 0.077, 10.882], [3.939, 5.173, 5.448], [8.042, 10.459, 7.939], [7.034, 8.044, 7.815], [0.086, 0.824, 7.875], [4.993, 6.322, 7.517], [9.786, 8.22, 6.31], [7.77, 4.099, 6.932], [8.126, 9.148, 10.104], [9.235, 4.966, 9.151], [5.127, 0.347, 9.761], [6.305, 4.276, 6.273], [5.329, 0.082, 6.554], [9.213, 2.613, 11.207], [7.97, 1.132, 6.827], [10.423, 5.112, 8.059], [2.775, 8.463, 11.589], [7.006, 3.787, 14.252], [9.615, 3.467, 19.332], [5.731, 7.034, 23.105], [9.695, 6.958, 19.542], [4.753, 3.507, 19.514], [7.172, 0.19, 18.822], [7.617, 1.946, 16.533], [6.354, 9.427, 16.87], [8.494, 1.783, 21.342], [1.774, 8.78, 22.731], [4.36, 0.031, 21.632], [4.363, 3.877, 15.358], [9.607, 3.533, 21.632], [5.795, 5.299, 19.008], [5.772, 5.278, 21.149], [5.044, 1.968, 17.276], [10.267, 6.339, 14.243], [4.578, 7.079, 19.597], [8.173, 7.029, 23.157], [2.921, 0.03, 23.155], [3.245, 5.281, 21.343], [9.041, 8.69, 17.654], [0.48, 7.033, 23.103], [2.126, 1.182, 18.214], [5.731, 3.53, 23.106], [0.523, 8.779, 21.146], [2.921, 3.53, 23.159], [1.773, 5.28, 22.731], [8.172, 0.03, 23.155], [7.026, 8.78, 22.732], [0.631, 0.841, 14.613], [1.774, 1.778, 22.731], [2.026, 5.316, 16.4], [0.522, 5.281, 21.145], [10.099, 0.018, 19.571], [0.176, 8.698, 18.926], [7.106, 4.093, 18.12], [3.244, 1.782, 21.342], [8.496, 8.78, 21.342], [8.493, 5.282, 21.341], [8.861, 3.365, 17.332], [4.672, 0.04, 19.507], [1.575, 3.709, 18.978], [1.643, 6.964, 18.847], [8.172, 3.532, 23.158], [5.772, 1.772, 21.149], [9.89, 6.752, 12.021], [0.521, 1.772, 21.147], [0.538, 1.82, 19.088], [4.195, 8.535, 17.554], [7.024, 1.779, 22.733], [5.774, 8.883, 18.816], [1.57, 0.376, 16.355], [0.455, 5.337, 19.03], [8.146, 10.432, 16.934], [5.96, 2.64, 15.499], [4.359, 3.532, 21.635], [5.783, 1.607, 19.043], [2.921, 7.03, 23.156], [5.772, 8.778, 21.148], [2.258, 2.246, 15.92], [9.61, 0.032, 21.63], [7.024, 5.28, 22.733], [3.244, 8.781, 21.342], [0.481, 3.532, 23.101], [4.359, 7.032, 21.632], [5.732, 0.032, 23.104], [0.48, 0.031, 23.103], [9.936, 1.518, 17.406], [4.753, 8.976, 15.545], [4.082, 7.213, 15.111], [9.61, 7.031, 21.63], [6.084, 8.986, 14.097], [9.878, 3.634, 15.508], [3.317, 7.072, 18.19], [7.559, 6.484, 15.981], [3.775, 5.57, 15.664], [2.095, 0.436, 12.02], [5.248, 1.319, 14.375], [3.149, 1.713, 14.064], [9.677, 5.392, 17.432], [0.602, 5.089, 15.28], [8.399, 6.477, 14.438], [10.537, 2.482, 14.185], [8.42, 7.964, 13.288], [8.313, 10.024, 15.03], [4.31, 5.53, 17.589], [3.161, 10.207, 15.318], [6.906, 7.037, 18.677], [3.212, 3.285, 17.539], [8.397, 6.903, 17.553], [1.163, 9.221, 17.37]]}, "run_times": ["melt and quench of 2 cells with the learned potential PET-MAD, 64 runs (164 atoms): 3,142 to 5,667 s each on 4 vCPUs (AMD EPYC).", "r²SCAN relaxation in VASP, 128 runs (164 atoms): 1,102 to 7,473 s each on 16 vCPUs (AMD EPYC, Intel Xeon).", "HSE06 single point in VASP, 4 runs (164 atoms): 1,458 to 1,995 s each on 16 vCPUs (AMD EPYC, Intel Xeon)."]}